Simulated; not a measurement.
{"formula": "Sr4Cr3O10", "space_group": "I4/mmm", "property": "electronic permittivity and Born charges", "method": {"name": "HSE06 perturbation theory, with the ions held, on the structure from r²SCAN+U (U = 1 eV on Cr), in its magnetic order and averaged over that order's domains", "program": "dft", "known_error": "In our tests of HSE06 on 15 magnetic insulators, beside four in which it gave no value or didn't finish, the electronic permittivity was typically 6% from the measured one, and no crystal's mean error was much over 10%, except in two compounds of Eu, whose values were 20 and 51% too high."}, "notes": ["The indices and the reflectance, at normal incidence, hold well below the gap and above the vibrations, and the polarisability is by Clausius and Mossotti's relation. A single permittivity is a mean over directions, and the single index and the reflectance follow from the mean electronic permittivity. The principal indices are listed lowest first, and the birefringence is their spread.", "Tensors have x along a and y in the plane of a and b, and a Born tensor is that of the atom at its site's listed position, with a row for each direction of the field. An element's sites are numbered in the structure's order.", "The structure's stability wasn't tested in HSE06.", "The remaining notes are on the crystal's structure and ground state.", "r²SCAN+U can choose the wrong magnetic order, or give one to a crystal that really has none."], "caution": "Some of these results are doubtful; see the notes after them.", "values": {"electronic_permittivity": 5.65, "refractive_index": 2.38, "principal_refractive_indices": [2.33, 2.33, 2.467], "birefringence": 0.137, "reflectance_below_the_gap": 0.166, "electronic_polarisability_Å3_per_formula_unit": 29.4, "electronic_permittivity_tensor": [[5.43, 0, 0], [0, 5.43, 0], [0, 0, 6.09]], "born_charges_e": [{"site": "Sr1", "mean": 2.76, "tensor": [[2.41, 0, 0], [0, 2.41, 0], [0, 0, 3.47]]}, {"site": "Sr2", "mean": 2.34, "tensor": [[2.55, 0, 0], [0, 2.55, 0], [0, 0, 1.92]]}, {"site": "Cr1", "mean": 6.24, "tensor": [[6.44, 0, 0], [0, 6.44, 0], [0, 0, 5.86]]}, {"site": "Cr2", "mean": 6.31, "tensor": [[6.36, 0, 0], [0, 6.36, 0], [0, 0, 6.21]]}, {"site": "O1", "mean": -2.89, "tensor": [[-1.7, 0, 0], [0, -5.53, 0], [0, 0, -1.43]]}, {"site": "O2", "mean": -2.87, "tensor": [[-1.84, 0, 0], [0, -1.84, 0], [0, 0, -4.94]]}, {"site": "O3", "mean": -2.94, "tensor": [[-1.92, 0, 0], [0, -1.92, 0], [0, 0, -4.97]]}, {"site": "O4", "mean": -2.91, "tensor": [[-1.71, 0, 0], [0, -5.44, 0], [0, 0, -1.59]]}]}, "structure": {"cell": {"a": 3.858, "c": 27.245}, "sites": [["Sr", "4e", 0, 0, 0.2998], ["Sr", "4e", 0, 0, 0.4324], ["Cr", "2a", 0, 0, 0], ["Cr", "4e", 0, 0, 0.1383], ["O", "4c", 0, 0.5, 0], ["O", "4e", 0, 0, 0.0685], ["O", "4e", 0, 0, 0.2074], ["O", "8g", 0, 0.5, 0.1374]], "relaxed_in": "r²SCAN+U (U = 1 eV on Cr)", "starting_structure": "a calculated one from the Open Quantum Materials Database"}, "ground_state": {"method": "r²SCAN+U", "program": "dft", "energy_above_hull_meV_per_atom": 20, "magnetic_order": "antiferromagnetic"}, "notes_on_the_results": {"notes": ["For one entry of the Born tensor of the site Cr1, r²SCAN+U gives 2.28 e and HSE06 gives 5.86 e. So large a difference is rare in our runs, and either calculation's Born charges may be far off, as may any figure that rests on them.", "Where the gap without exact exchange is narrow or closed, as it is here, HSE06's electronic permittivity can be far off.", "The remaining notes are on the crystal's structure and ground state.", "In our tests on oxides of tetravalent or pentavalent Cr, so narrow a gap in r²SCAN with a U was typically a quarter of HSE06's. So it may be several times too narrow, though the only one that we could set against measurement was too wide."]}, "run_times": {"this_property": ["HSE06 single point (34 atoms, 20 k-points, spin-polarised): 10 min on 16 vCPUs (AMD EPYC).", "HSE06 DFPT permittivity and Born charges with their ground state (34 atoms, 20 k-points, spin-polarised): 46 min on 32 vCPUs (AMD EPYC).", "Together these used 27 vCPU-hours."]}}